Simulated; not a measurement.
{"formula": "CsPaGeO5", "space_group": "C2/c", "property": "spin–orbit splittings at the band edges", "method": {"name": "r²SCAN with spin–orbit coupling", "program": "dft", "known_error": "In our tests on 11 semiconductors with no atom heavier than tellurium, r²SCAN's split-off energies were typically 5% under the measured ones (in Carrier and Wei, arXiv:cond-mat/0403409), while its gaps are usually too narrow, and its spin splittings have had only one test against measurement (Sakano et al., arXiv:1205.3005)."}, "notes": ["The bands, and so the gap, were made self-consistent with spin–orbit coupling, with no atom moved.", "The crystal has an inversion, which with time reversal keeps every level twofold, so no band's spins are split.", "Coordinates of k are in the reciprocal axes of the conventional cell.", "The remaining notes are on the crystal's structure and ground state.", "Few compounds of Pa have been made, so a missing competing phase is likelier than usual.", "Where empty 5f levels set the gap, that in r²SCAN can be far narrower than a hybrid functional's, and we haven't tested it against measurement.", "With spin–orbit coupling a gap in r²SCAN is usually too narrow, so it needn't be nearer the real one than the gap without."], "structure": {"cell": {"a": 7.624, "b": 10.109, "c": 8.166, "beta": 116.22}, "sites": [["Cs", "4e", 0, 0.3353, 0.25], ["Pa", "4a", 0, 0, 0], ["Ge", "4e", 0, 0.693, 0.25], ["O", "4e", 0, 0.0528, 0.25], ["O", "8f", 0.0714, 0.2017, 0.6161], ["O", "8f", 0.1989, 0.4113, 0.883]], "relaxed_in": "r²SCAN", "starting_structure": "a calculated one from the Alexandria database"}, "values": {"r²SCAN_gap_without_the_coupling_eV": 3.43, "r²SCAN_gap_with_the_coupling_eV": 3.15, "valence_top_at": "zone-boundary point k = (0.5, 0.5, 0)", "conduction_bottom_at": "near k = (0.58, 0.08, 0)", "valence_spin_splitting_meV": 0, "valence_spin_splitting_coefficient_α_eV_Å": 0, "conduction_spin_splitting_meV": 0, "conduction_spin_splitting_coefficient_α_eV_Å": 0}, "ground_state": {"method": "r²SCAN", "program": "dft", "energy_above_hull_meV_per_atom": 37, "magnetic_order": "none"}, "notes_on_the_results": {"notes": ["Without the coupling, neither edge is a threefold level that lies clear of the other bands, so no split-off energy is given."]}, "run_times": {"this_property": ["r²SCAN+SOC single point with band energies (16 atoms, 36 k-points, with a search for the band edges over many further k-points): 24 s on 16 vCPUs (Intel Xeon)."]}}